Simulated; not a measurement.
{"material": "amorphous SiO₂/largely crystalline HfO₂ with an oxide layer of 75% Na and 25% Li", "family": "dipole layers between amorphous silica and largely crystalline hafnia", "design": {"dopant": "Li", "codopant": "Na", "share": 75}, "added_cations_1e14_per_cm2": {"Li": 1.81, "Na": 5.44}, "method": "Learned potentials made this structure. NEP89 quenched the two films, and PET-MAD relaxed them, and then, with every mass set to 25 u, melted the middle of the stack at 5000 K, held it at 3200 K for 4.5 ps, cooled it to 1400 K in 9 ps and then to 100 K, and relaxed it. r²SCAN at 500 eV (PAW, Γ point, dipole correction) then relaxed it for up to 12 steps, towards 0.12 eV/Å. Atoms tagged 0 stayed where the potentials put them, and those tagged 2 moved as one body. The undoped stacks' and crystalline oxides' values were calculated beforehand in the DFT code, with the same PAW files. A threshold shift is the vacuum step of a blank, which is the same stack with a layer of HfO₂, less this stack's.", "check_against_measurements": "This method missed its check: for six elements, differences between mean shifts were 0.32 V off, where 0.25 was allowed and predicting no change gives 0.44. That supports a large change's direction, and not its size. The other quantities are unchecked. No measured shift was compared for Li. No measured shift was compared for Na.", "limits": "There is no silicon channel, gate metal or fixed charge, and the layer was put at the interface by hand. The potentials have no explicit long-range electrostatics. PET-MAD's energies favour large dipoles more than r²SCAN's do, so it probably exaggerates differences between layers. The slab's free faces can set its gap. The melt's height is fixed by an assumed volume for each oxide, which the added thickness mostly repeats.", "note": "This is one small glass. Its step scatters from glass to glass by 0.6 to 1.2 V, depending on the layer, so only the mean of many is a prediction. A state's shares are as the DFT code divides it among the atoms, and another division would give other shares.", "zero_of_the_shifts": "The blank only adds HfO₂ to HfO₂, which should shift nothing, yet its vacuum step lies 0.26 ± 0.05 V from that of the stack with no layer, for an unknown cause. So the zero of these shifts is unsure by about that much, and those from the blank were mostly more negative than the measured ones.", "threshold_shift_of_all_cells_V": {"mean": -1.454, "standard_error": 0.088, "cells": 125, "mean_from_the_stack_with_no_layer": -1.189}, "r2SCAN": {"vacuum_step_hafnia_less_silica_eV": -0.482, "slab_gap_eV": 4.05, "highest_filled_state_shares": {"Si": 0.04, "O": 0.93, "Hf": 0.01, "Na": 0.02, "Li": 0.01}, "lowest_empty_state_shares": {"Si": 0.0, "O": 0.49, "Hf": 0.5, "Na": 0.01, "Li": 0.0}, "threshold_shift_V": -1.058, "largest_force_left_eV_per_angstrom": 0.083, "dopants": {"Li": {"effective_coordination_number": 3.13, "oxygen_bond_angstrom": 1.914, "share_of_its_oxygens_on_Si": 0.62, "share_of_its_oxygens_on_Hf": 0.5}, "Na": {"effective_coordination_number": 4.12, "oxygen_bond_angstrom": 2.377, "share_of_its_oxygens_on_Si": 0.73, "share_of_its_oxygens_on_Hf": 0.45}}, "Si_O_Si_bridges": 43, "oxygens_on_one_Si": 10, "O_O_bonds": 0}, "structure_from_the_learned_potentials": {"cell_angstrom": [10.5, 10.5, 28.0], "elements": "Si O Si O O O O Si Si Si O Si Si O O O O O Si O O O Si Si O O Si O O Si Si O Si O O O O O Si O O Si O O O O O Si Si O O O O Si Si O O O O O O Si Si O O O O Si O Si O O O Hf Hf O Hf Hf O Hf Hf O O O O O O O O O Hf Hf Hf O O O O O O O Hf Hf Hf Hf O O O O Hf O O O Hf O O Hf O O O O O Hf O O O O O Hf O O O O Hf O Hf Hf Hf Hf O O O O O Hf O Na Na Na Na O Na O Li O Li Na", "tags": "111110010000110110011101010101100001001110000101001011000001110010111011222111211211211111222111121211121212111112122212112122121112111112111221111111111111", "positions_angstrom": [[6.455, 6.789, 9.632], [9.412, 9.501, 12.714], [0.342, 3.9, 10.265], [4.595, 9.96, 10.816], [7.026, 0.747, 9.298], [4.228, 0.771, 5.951], [3.615, 0.023, 8.306], [0.662, 6.802, 9.956], [8.544, 1.323, 6.067], [1.654, 8.799, 6.572], [7.317, 7.693, 6.049], [6.32, 3.353, 6.104], [7.887, 4.278, 10.777], [6.733, 3.302, 10.156], [10.498, 6.438, 8.493], [7.209, 5.783, 10.687], [9.227, 3.886, 9.933], [3.289, 8.769, 6.402], [4.272, 9.977, 6.921], [6.701, 8.271, 10.262], [8.992, 1.562, 12.288], [0.696, 0.745, 13.338], [1.027, 1.058, 5.783], [6.212, 2.132, 9.121], [3.034, 5.487, 7.968], [4.702, 1.94, 9.712], [7.544, 6.204, 6.691], [10.474, 7.956, 10.732], [8.376, 9.32, 7.932], [3.843, 0.898, 10.631], [4.22, 2.605, 13.289], [3.107, 3.1, 7.077], [0.102, 6.146, 6.913], [7.594, 2.522, 5.519], [7.888, 10.376, 5.652], [4.771, 3.99, 12.763], [9.104, 5.886, 6.384], [1.35, 9.315, 8.113], [10.449, 2.12, 12.805], [9.34, 0.028, 10.209], [0.608, 5.391, 10.848], [2.081, 4.222, 7.613], [1.308, 1.248, 7.388], [0.946, 4.78, 6.605], [2.177, 1.953, 5.004], [0.652, 2.864, 11.511], [8.712, 1.345, 7.712], [5.928, 9.18, 11.439], [7.343, 9.203, 6.652], [6.665, 4.953, 6.111], [10.197, 3.149, 14.017], [1.139, 9.95, 5.524], [7.1, 10.295, 11.804], [3.42, 5.951, 9.494], [8.544, 0.18, 8.836], [5.803, 9.532, 7.043], [6.145, 2.661, 7.582], [0.892, 7.412, 6.263], [7.179, 6.339, 8.27], [3.734, 1.589, 12.068], [1.233, 3.638, 8.929], [8.677, 0.085, 11.734], [2.012, 0.276, 8.5], [4.918, 3.121, 5.266], [2.292, 7.106, 9.827], [10.025, 1.533, 5.422], [2.24, 0.673, 10.086], [0.283, 9.68, 13.651], [3.414, 4.784, 10.525], [3.613, 2.255, 5.777], [4.874, 6.688, 9.44], [1.561, 8.712, 13.3], [2.026, 9.597, 21.147], [9.032, 7.926, 22.277], [0.293, 5.489, 20.669], [8.752, 6.746, 16.68], [9.046, 2.55, 20.051], [8.838, 4.74, 14.146], [9.041, 4.5, 21.174], [3.577, 5.698, 16.556], [5.502, 7.877, 18.498], [7.282, 6.681, 22.405], [5.698, 1.85, 18.076], [7.329, 3.567, 19.621], [5.53, 1.534, 21.851], [2.093, 1.789, 18.149], [7.159, 0.944, 16.053], [0.309, 6.363, 18.805], [2.285, 4.247, 16.695], [7.242, 1.042, 19.905], [3.773, 0.198, 21.684], [7.274, 0.198, 21.695], [5.529, 7.934, 22.27], [3.752, 8.793, 19.006], [3.806, 3.584, 19.65], [0.57, 1.328, 16.112], [3.028, 6.218, 14.577], [3.784, 9.12, 22.987], [10.395, 8.977, 15.067], [9.032, 1.53, 21.867], [0.454, 0.463, 17.892], [2.201, 2.439, 16.001], [3.786, 0.245, 18.014], [3.792, 5.492, 20.667], [3.726, 6.225, 18.607], [2.031, 1.534, 21.849], [5.448, 9.739, 17.444], [2.021, 7.027, 20.47], [7.002, 5.697, 16.467], [3.866, 1.045, 19.872], [9.036, 1.325, 18.104], [7.484, 8.852, 18.543], [2.034, 2.639, 20.072], [5.543, 4.506, 21.164], [7.171, 6.156, 18.643], [0.271, 0.196, 21.694], [5.523, 7.026, 20.465], [3.782, 6.679, 22.408], [10.306, 6.148, 14.232], [0.278, 9.116, 22.995], [3.932, 1.429, 16.282], [7.196, 0.328, 17.964], [7.272, 9.119, 22.996], [5.58, 8.362, 12.732], [2.042, 4.504, 21.166], [0.283, 6.675, 22.414], [10.487, 8.963, 18.423], [7.297, 5.49, 20.667], [0.263, 3.565, 19.611], [5.37, 1.848, 14.163], [8.227, 4.27, 12.346], [5.531, 9.599, 21.135], [5.804, 2.433, 16.025], [2.11, 9.788, 17.482], [1.351, 7.282, 14.766], [9.08, 7.492, 18.465], [5.557, 2.624, 20.076], [2.028, 7.929, 22.276], [5.415, 7.003, 16.663], [2.84, 2.824, 14.144], [0.349, 1.05, 19.89], [9.035, 7.023, 20.469], [9.026, 9.593, 21.15], [1.897, 7.913, 18.544], [7.776, 3.867, 15.718], [9.072, 2.009, 15.771], [2.104, 8.931, 11.161], [5.659, 9.964, 14.521], [2.46, 4.741, 12.593], [2.002, 7.186, 16.692], [5.296, 6.179, 13.339], [5.243, 4.403, 16.35], [8.954, 7.587, 15.054], [7.442, 6.194, 14.528], [4.816, 3.777, 10.949], [8.659, 7.409, 11.827]]}, "structure_after_r2SCAN": {"cell_angstrom": [10.5, 10.5, 28.0], "elements": "Si O Si O O O O Si Si Si O Si Si O O O O O Si O O O Si Si O O Si O O Si Si O Si O O O O O Si O O Si O O O O O Si Si O O O O Si Si O O O O O O Si Si O O O O Si O Si O O O Hf Hf O Hf Hf O Hf Hf O O O O O O O O O Hf Hf Hf O O O O O O O Hf Hf Hf Hf O O O O Hf O O O Hf O O Hf O O O O O Hf O O O O O Hf O O O O Hf O Hf Hf Hf Hf O O O O O Hf O Na Na Na Na O Na O Li O Li Na", "tags": "111110010000110110011101010101100001001110000101001011000001110010111011222111211211211111222111121211121212111112122212112122121112111112111221111111111111", "positions_angstrom": [[6.456, 6.788, 9.632], [9.402, 9.505, 12.703], [0.338, 3.906, 10.256], [4.6, 9.968, 10.785], [7.023, 0.746, 9.29], [4.228, 0.771, 5.951], [3.615, 0.023, 8.306], [0.658, 6.808, 9.955], [8.544, 1.323, 6.067], [1.654, 8.799, 6.572], [7.317, 7.693, 6.049], [6.32, 3.353, 6.104], [7.89, 4.279, 10.769], [6.734, 3.306, 10.148], [10.498, 6.438, 8.493], [7.221, 5.788, 10.678], [9.225, 3.897, 9.911], [3.289, 8.769, 6.402], [4.272, 9.977, 6.921], [6.694, 8.279, 10.24], [8.978, 1.572, 12.278], [0.69, 0.743, 13.299], [1.027, 1.058, 5.783], [6.213, 2.134, 9.12], [3.034, 5.487, 7.968], [4.699, 1.946, 9.691], [7.544, 6.204, 6.691], [10.468, 7.963, 10.723], [8.376, 9.32, 7.932], [3.844, 0.906, 10.616], [4.213, 2.614, 13.27], [3.107, 3.1, 7.077], [0.102, 6.146, 6.913], [7.594, 2.522, 5.519], [7.888, 10.376, 5.652], [4.753, 4.001, 12.736], [9.104, 5.886, 6.384], [1.35, 9.315, 8.113], [10.44, 2.123, 12.789], [9.342, 0.039, 10.204], [0.605, 5.396, 10.839], [2.081, 4.222, 7.613], [1.308, 1.248, 7.388], [0.946, 4.78, 6.605], [2.177, 1.953, 5.004], [0.642, 2.862, 11.491], [8.712, 1.345, 7.712], [5.925, 9.19, 11.415], [7.343, 9.203, 6.652], [6.665, 4.953, 6.111], [10.2, 3.151, 14.003], [1.139, 9.95, 5.524], [7.099, 10.299, 11.78], [3.413, 5.953, 9.495], [8.544, 0.18, 8.836], [5.803, 9.532, 7.043], [6.145, 2.661, 7.582], [0.892, 7.412, 6.263], [7.179, 6.339, 8.27], [3.736, 1.595, 12.048], [1.233, 3.638, 8.924], [8.676, 0.092, 11.729], [2.012, 0.276, 8.5], [4.918, 3.121, 5.266], [2.288, 7.112, 9.818], [10.025, 1.533, 5.422], [2.238, 0.676, 10.08], [0.274, 9.681, 13.642], [3.391, 4.777, 10.516], [3.613, 2.255, 5.777], [4.875, 6.674, 9.444], [1.552, 8.718, 13.283], [2.005, 9.57, 21.102], [9.01, 7.899, 22.232], [0.271, 5.462, 20.624], [8.748, 6.73, 16.635], [9.025, 2.526, 20.012], [8.829, 4.736, 14.14], [9.02, 4.472, 21.13], [3.563, 5.691, 16.512], [5.479, 7.863, 18.457], [7.261, 6.654, 22.36], [5.686, 1.847, 18.039], [7.309, 3.546, 19.585], [5.509, 1.506, 21.807], [2.068, 1.772, 18.101], [7.135, 0.931, 16.019], [0.29, 6.346, 18.76], [2.283, 4.235, 16.639], [7.216, 1.023, 19.866], [3.752, 0.171, 21.639], [7.253, 0.17, 21.651], [5.508, 7.907, 22.226], [3.727, 8.775, 18.966], [3.783, 3.562, 19.613], [0.553, 1.304, 16.068], [3.014, 6.219, 14.527], [3.763, 9.093, 22.942], [10.373, 8.979, 15.053], [9.011, 1.502, 21.822], [0.426, 0.443, 17.852], [2.182, 2.419, 15.971], [3.757, 0.223, 17.974], [3.771, 5.465, 20.622], [3.714, 6.202, 18.559], [2.01, 1.506, 21.804], [5.432, 9.732, 17.43], [2.0, 7.0, 20.426], [6.984, 5.696, 16.429], [3.843, 1.026, 19.83], [9.015, 1.326, 18.067], [7.472, 8.838, 18.499], [2.014, 2.613, 20.038], [5.521, 4.479, 21.119], [7.149, 6.137, 18.589], [0.25, 0.168, 21.65], [5.502, 6.999, 20.42], [3.761, 6.652, 22.363], [10.299, 6.141, 14.198], [0.256, 9.088, 22.951], [3.915, 1.411, 16.246], [7.178, 0.316, 17.928], [7.25, 9.092, 22.951], [5.57, 8.377, 12.707], [2.02, 4.476, 21.121], [0.261, 6.648, 22.369], [10.456, 8.946, 18.384], [7.276, 5.463, 20.622], [0.242, 3.541, 19.576], [5.368, 1.861, 14.133], [8.234, 4.258, 12.332], [5.51, 9.572, 21.09], [5.776, 2.424, 16.008], [2.081, 9.768, 17.453], [1.344, 7.273, 14.734], [9.059, 7.473, 18.423], [5.534, 2.602, 20.044], [2.007, 7.902, 22.231], [5.397, 7.003, 16.614], [2.829, 2.817, 14.116], [0.332, 1.026, 19.849], [9.014, 6.996, 20.424], [9.004, 9.566, 21.105], [1.867, 7.895, 18.506], [7.775, 3.873, 15.704], [9.05, 2.008, 15.756], [2.101, 8.944, 11.156], [5.742, 10.004, 14.458], [2.45, 4.739, 12.597], [1.995, 7.178, 16.65], [5.265, 6.195, 13.341], [5.227, 4.4, 16.295], [8.941, 7.57, 15.015], [7.433, 6.19, 14.484], [4.802, 3.774, 10.93], [8.664, 7.404, 11.849]]}, "run_times": ["melt and quench of 2 cells with the learned potential PET-MAD, 64 runs (156 atoms): 2,071 to 7,393 s each on 4 vCPUs (AMD EPYC, Intel Xeon).", "r²SCAN relaxation, 126 runs (156 atoms): 105 to 1,042 s each on 16 vCPUs (AMD EPYC, Intel Xeon).", "HSE06 single point, 4 runs (156 atoms): 309 to 415 s each on 16 vCPUs (AMD EPYC)."]}